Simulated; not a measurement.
{"subject": "4H-SiC with Be on 2.78% of the C sites (1.3×10²¹ cm⁻³)", "series": ["Dopants on 2.78% of the C sites of 4H-SiC (1.3×10²¹ cm⁻³)", "Be on C in 4H-SiC"], "host": {"name": "4H-SiC", "space_group": "P6_3mc", "conventional_vectors_ang": {"a": [1.539, -2.665, 0.0], "b": [-3.078, 0.0, 0.0], "c": [0.0, 0.0, -10.077]}, "about": "Its lattice was relaxed beforehand in our DFT code, with r²SCAN.", "conduction_edge_at": "M", "valence_edge_at": "Γ"}, "cell": {"about": "One neutral dopant in a periodic cell with the undoped lattice, so the dopants form an ordered array, all of them substitutional, with no pairs, clusters or compensating defects. It doesn't show whether so much can be dissolved, or how much of it would be active in a real sample. In particular, one neutral dopant can't form a negative DX centre by taking another's electron.", "formula": "Si36C35Be", "nearest_dopants_apart_ang": 9.2, "vectors_ang": [[9.233, 0.0, 0.0], [-4.617, 7.996, 0.0], [0.0, 0.0, 10.077]]}, "structure": {"method": "r²SCAN in VASP 6.6.1 (our patched build), on a k-mesh of 3×3×3, through Γ, with our own optimiser. PBEsol first relaxed 12 starts with no symmetry in a cell of 72 atoms: the dopant on each of the 2 distinct sites, and on the best one or two, with its neighbours moved out or in, with a bond broken in either of two ways, and shaken. r²SCAN then relaxed the lowest few there, each with the symmetry that it nearly had, and the best once more with no symmetry and a bond stretched. A form with less symmetry is taken only if it's lower by about 0.03 eV. In r²SCAN, a dopant whose valence differs from the replaced atom's began with a moment, and unless one is given lost it, or was lower without it. A hybrid's own relaxation, which wasn't run, might trap a carrier that this leaves free. On a k-mesh of 6×6×6, shifted off Γ, the best form's forces were large, so it was relaxed again there. The other forms' energies are from before that, on the first mesh.", "site": "C 2a, beside 4 Si (quasi-cubic)", "point_group": "3m", "keeps_the_site's_symmetry": true, "dopant's_move_ang": 0.06, "bonds_ang": ["Si 1.984", "Si 2.051", "Si 2.051", "Si 2.051"], "moment_bohr_magnetons": 2.0, "the_replaced_atom's_bonds_ang": ["Si 1.886", "Si 1.886", "Si 1.886", "Si 1.889"], "atoms_near_the_dopant_ang": ["Be 0.000 0.000 0.000", "Si 0.000 0.000 -1.984", "Si -1.645 -0.950 0.775", "Si 1.645 -0.949 0.775", "Si 0.000 1.899 0.775", "C -1.553 2.678 0.061", "C 1.542 -2.684 0.061", "C 3.095 0.006 0.061", "C 1.553 2.678 0.061", "C -3.095 0.006 0.061", "C -1.542 -2.684 0.061", "C 0.000 -1.811 -2.514", "C -1.569 0.906 -2.514", "C 1.569 0.906 -2.514", "Si 0.000 0.000 3.198", "C -1.567 -0.904 2.639", "C 1.567 -0.904 2.639", "C 0.000 1.809 2.639", "Si -1.537 2.657 -1.834", "Si 1.532 -2.660 -1.834", "Si 3.069 0.003 -1.834", "Si 1.537 2.657 -1.834", "Si -3.069 0.003 -1.834", "Si -1.532 -2.660 -1.834", "Si -3.079 1.778 0.702", "Si 0.000 -3.556 0.702", "Si 3.079 1.778 0.702"], "other_forms": [{"energy_over_it_eV": 0.02, "site": "C 2b, beside 4 Si (hexagonal)", "point_group": "3m", "keeps_the_site's_symmetry": true, "dopant's_move_ang": 0.07, "bonds_ang": ["Si 1.988", "Si 2.056", "Si 2.056", "Si 2.056"], "moment_bohr_magnetons": 2.0}], "notes": ["Another site or form lies close, and the other methods might prefer it."]}, "lattice_strain": {"method": "r²SCAN in VASP 6.6.1 (our patched build): the doped cell's stress, less the undoped cell's and corrected for the plane waves' cutoff and the forces left on its atoms, over the host's stiffness. This is the strain that would free the cell, to first order, averaged over the dopant's orientations. It includes the free carriers' own effect. The bands below are at the undoped lattice, and the gap's further change is the undoped host's under this strain, in r²SCAN.", "known_error": "Against measured lattices, for 17 dopants in Si, Ge, diamond, GaAs, GaSb and two oxides, the median error in the strain over the dopants' density was 0.25 Å³, or 9%, with every sign right, which passed our check. In those oxides, Nb's in SrTiO₃ was 1% too large, and Sn's in In₂O₃ 37% too small. It has no layered host.", "mean_linear_strain_percent": 0.419, "by_axis_percent": {"across c": 0.288, "along c": 0.682}, "linear_strain_over_the_dopants'_density_ang3": 3.12, "gap's_further_change_eV": -0.03}, "bands": {"method": "Each method is a self-consistent run in VASP 6.6.1 (our patched build) on the structure above, with a Gaussian smearing of 0.08 eV and no spin–orbit coupling. Our own script unfolds its orbitals by projecting them on the host's Bloch states. A doped cell's band edge is where most of the weight of the host's edge state has gone, so the dopant's own states may lie in the gap beyond it. Where the dopant splits degenerate states, an edge or valley is the mean of those that fold onto one k-point of the cell. Changes are from the same cell with no dopant, and an edge's own shift is against the mean potential at the cores of the host's atoms beyond the dopant's neighbours. A share on an atom is that of the weight within all the atoms' spheres. Carriers count as free where over half of their orbital (or 35%, if that gives a whole number of them) lies on the host's few states nearest the edge, or nearly all on its nearest dozen, and the edge itself holds some. Two filled orbitals that share one such state evenly count as one. The plane waves reach 430 eV, with the PAW files Be_GW, C_GW and Si_GW. Levels are from the doped cell's valence edge, and their ranges are over the k-points that were run. The dopant's own are the states with over a quarter of their weight on it, within the energies that were looked at. For these levels, an edge that isn't well defined is taken as the undoped cell's, aligned by the potential at the cores, or, in a cell with no free carriers or partly filled band, as its lowest empty level, if that is higher.", "known_error": "Which of a dopant's carriers are bound, and its own levels, weren't checked against measurements, and one dopant in a cell can't be a mixture of charge states. Mo on 6.25% of In₂O₃'s In sites has no free electrons here in HSE06, though measured Mo-doped films have 2 to 5×10²⁰ cm⁻³. In our tests on F in ZnO and Al in Si, a cutoff of 620 eV with finer grids moved the meta-GGAs' change of gap, Fermi level and mass by at most 1%. For Al in 54 atoms of Si, a finer k-mesh moved HSE06's by 3%, 1% and under 1%. The array's shape matters. For 147 dopants in two shapes of cell, scaled to one concentration, r²SCAN's change of gap differed by a median of 0.012 eV (28% of it), and for one in ten by over 0.04 eV, or more than its own size.", "HSE06, a screened hybrid": {"k_mesh": "2×2×2, shifted off Γ", "spin": "It was started with a moment, and the array's moments are all parallel. An edge's level is the two spins' mean.", "outcome": "It gives no free carriers to the host's bands. The Fermi level lies in a partly filled band of the dopant's own making.", "moment_bohr_magnetons": {"cell": 2.0, "in_the_dopant's_sphere": 0.43, "in_its_neighbours'": 0.4}, "undoped_gap_eV": 3.137, "conduction_edge": {"shift_eV": 0.141, "weight_kept_percent": 95, "on_the_dopant_percent": 1.0, "split_in_the_minority_spin_between": [{"shift_eV": 0.059, "weight_percent": 55}, {"shift_eV": 0.302, "weight_percent": 40}], "minority_spin_over_majority_eV": 0.039}, "valence_edge": {"note": "It isn't well defined, since the dopant spreads its weight over levels that lie well apart.", "split_in_the_majority_spin_between": [{"shift_eV": -0.193, "weight_percent": 74}, {"shift_eV": 1.1, "weight_percent": 23}]}, "valence_band_at_the_level_that_one_hole_for_each_dopant_would_reach": {"slope_over_the_undoped_band's": 0.95, "at_each_pair_of_k_points": [0.95, 0.95], "with_only_the_seven_nearest_put_down_to_the_array": 0.9, "with_the_array's_own_slowing": 0.7, "weight_kept_percent": 76, "on_the_dopant_percent": 0.6, "mostly_in_its_shell": "p", "on_the_replaced_atom_when_undoped_percent": 1.9}, "impurity_bands_in_the_gap": [{"spin": "majority", "range_at_its_few_k_points_eV": [0.03, 0.33], "on_the_dopant_percent": 25, "on_its_neighbours_percent": 29, "can_hold_electrons": 1}, {"spin": "majority", "range_at_its_few_k_points_eV": [0.18, 1.1], "on_the_dopant_percent": 24, "on_its_neighbours_percent": 26, "can_hold_electrons": 1}, {"spin": "majority", "range_at_its_few_k_points_eV": [0.89, 1.1], "on_the_dopant_percent": 25, "on_its_neighbours_percent": 27, "can_hold_electrons": 1}, {"spin": "minority", "range_at_its_few_k_points_eV": [1.08, 1.46], "on_the_dopant_percent": 28, "on_its_neighbours_percent": 35, "can_hold_electrons": 1}, {"spin": "minority", "range_at_its_few_k_points_eV": [1.41, 2.26], "on_the_dopant_percent": 27, "on_its_neighbours_percent": 32, "can_hold_electrons": 1}, {"spin": "minority", "range_at_its_few_k_points_eV": [2.0, 2.26], "on_the_dopant_percent": 26, "on_its_neighbours_percent": 31, "can_hold_electrons": 1}], "dopant's_own_levels": [{"shell": "p", "spin": "minority", "range_at_its_few_k_points_eV": [1.35, 1.41], "on_the_dopant_percent": 28}], "energies_looked_at_eV": [-1.2, 6.5], "notes": ["Its k-mesh is too coarse to give a wide band's mean level or filling, and may part one such band into several entries."]}, "r²SCAN, a meta-GGA": {"k_mesh": "6×6×6, shifted off Γ", "spin": "It was started with a moment, and the array's moments are all parallel. An edge's level is the two spins' mean.", "outcome": "It gives no free carriers to the host's bands. The Fermi level lies in a partly filled band of the dopant's own making.", "moment_bohr_magnetons": {"cell": 2.0, "in_the_dopant's_sphere": 0.41, "in_its_neighbours'": 0.39}, "undoped_gap_eV": 2.605, "conduction_edge": {"shift_eV": 0.133, "weight_kept_percent": 94, "on_the_dopant_percent": 0.9, "split_in_the_minority_spin_between": [{"shift_eV": 0.089, "weight_percent": 60}, {"shift_eV": 0.278, "weight_percent": 35}], "minority_spin_over_majority_eV": 0.051}, "valence_edge": {"note": "It isn't well defined, since the dopant spreads its weight over levels that lie well apart.", "split_in_the_majority_spin_between": [{"shift_eV": -0.174, "weight_percent": 67}, {"shift_eV": 0.827, "weight_percent": 27}]}, "impurity_bands_in_the_gap": [{"spin": "majority", "mean_eV": 0.14, "range_eV": [-0.22, 0.67], "filled_percent": 100, "on_the_dopant_percent": 24, "on_its_neighbours_percent": 27, "can_hold_electrons": 1}, {"spin": "majority", "mean_eV": 0.6, "range_eV": [0.3, 0.83], "filled_percent": 100, "on_the_dopant_percent": 25, "on_its_neighbours_percent": 26, "can_hold_electrons": 2}, {"spin": "minority", "mean_eV": 0.79, "range_eV": [0.65, 0.94], "filled_percent": 91, "on_the_dopant_percent": 27, "on_its_neighbours_percent": 30, "can_hold_electrons": 1}, {"spin": "minority", "mean_eV": 1.22, "range_eV": [0.89, 1.91], "filled_percent": 9, "on_the_dopant_percent": 25, "on_its_neighbours_percent": 35, "can_hold_electrons": 1}, {"spin": "minority", "mean_eV": 1.65, "range_eV": [1.33, 1.91], "filled_percent": 0, "on_the_dopant_percent": 25, "on_its_neighbours_percent": 32, "can_hold_electrons": 1}], "dopant's_own_levels": [{"shell": "p", "lies": "in the gap", "spin": "majority", "mean_eV": 0.55, "range_eV": [0.31, 0.7], "filled_percent": 100, "on_the_dopant_percent": 27}, {"shell": "p", "lies": "in the gap", "spin": "minority", "mean_eV": 0.89, "range_eV": [0.65, 1.36], "filled_percent": 62, "on_the_dopant_percent": 27}], "energies_looked_at_eV": [-1.3, 5.6]}, "TASK, a meta-GGA made for band gaps": {"k_mesh": "6×6×6, shifted off Γ", "spin": "It was started with a moment, and the array's moments are all parallel. An edge's level is the two spins' mean.", "outcome": "It gives no free carriers to the host's bands. The Fermi level lies in a partly filled band of the dopant's own making.", "moment_bohr_magnetons": {"cell": 2.0, "in_the_dopant's_sphere": 0.43, "in_its_neighbours'": 0.42}, "undoped_gap_eV": 2.955, "conduction_edge": {"shift_eV": 0.135, "weight_kept_percent": 94, "on_the_dopant_percent": 1.0, "split_in_the_minority_spin_between": [{"shift_eV": 0.112, "weight_percent": 72}, {"shift_eV": 0.339, "weight_percent": 22}], "minority_spin_over_majority_eV": 0.061}, "valence_edge": {"note": "It isn't well defined, since the dopant spreads its weight over levels that lie well apart.", "split_in_the_majority_spin_between": [{"shift_eV": -0.182, "weight_percent": 68}, {"shift_eV": 0.914, "weight_percent": 27}]}, "valence_band_at_the_level_that_one_hole_for_each_dopant_would_reach": {"slope_over_the_undoped_band's": 0.96, "at_each_pair_of_k_points": [0.96, 0.96], "with_only_the_seven_nearest_put_down_to_the_array": 0.93, "with_the_array's_own_slowing": 0.67, "weight_kept_percent": 72, "on_the_dopant_percent": 0.6, "mostly_in_its_shell": "p", "on_the_replaced_atom_when_undoped_percent": 2.0}, "impurity_bands_in_the_gap": [{"spin": "majority", "mean_eV": 0.17, "range_eV": [-0.19, 0.66], "filled_percent": 100, "on_the_dopant_percent": 24, "on_its_neighbours_percent": 28, "can_hold_electrons": 1}, {"spin": "majority", "mean_eV": 0.63, "range_eV": [0.36, 0.91], "filled_percent": 100, "on_the_dopant_percent": 25, "on_its_neighbours_percent": 26, "can_hold_electrons": 2}, {"spin": "minority", "mean_eV": 0.97, "range_eV": [0.82, 1.13], "filled_percent": 91, "on_the_dopant_percent": 27, "on_its_neighbours_percent": 31, "can_hold_electrons": 1}, {"spin": "minority", "mean_eV": 1.41, "range_eV": [1.05, 2.12], "filled_percent": 9, "on_the_dopant_percent": 25, "on_its_neighbours_percent": 35, "can_hold_electrons": 1}, {"spin": "minority", "mean_eV": 1.86, "range_eV": [1.51, 2.12], "filled_percent": 0, "on_the_dopant_percent": 24, "on_its_neighbours_percent": 33, "can_hold_electrons": 1}], "dopant's_own_levels": [{"shell": "p", "lies": "in the gap", "spin": "majority", "mean_eV": 0.52, "range_eV": [0.14, 0.69], "filled_percent": 100, "on_the_dopant_percent": 27}, {"shell": "p", "lies": "in the gap", "spin": "minority", "mean_eV": 1.05, "range_eV": [0.82, 1.36], "filled_percent": 64, "on_the_dopant_percent": 26}], "energies_looked_at_eV": [-1.2, 6.2]}, "LAK, a meta-GGA made for gaps and bonding": {"k_mesh": "6×6×6, shifted off Γ", "spin": "It was started with a moment, and the array's moments are all parallel. An edge's level is the two spins' mean.", "outcome": "It gives no free carriers.", "moment_bohr_magnetons": {"cell": 2.0, "in_the_dopant's_sphere": 0.42, "in_its_neighbours'": 0.41}, "undoped_gap_eV": 3.008, "conduction_edge": {"shift_eV": 0.119, "weight_kept_percent": 95, "on_the_dopant_percent": 0.9, "split_in_the_minority_spin_between": [{"shift_eV": 0.086, "weight_percent": 62}, {"shift_eV": 0.26, "weight_percent": 33}], "minority_spin_over_majority_eV": 0.054}, "valence_edge": {"note": "It isn't well defined, since the dopant spreads its weight over levels that lie well apart.", "split_in_the_majority_spin_between": [{"shift_eV": -0.175, "weight_percent": 67}, {"shift_eV": 0.835, "weight_percent": 28}]}, "gap_between_the_cell's_filled_and_empty_bands_at_the_k_points_run_eV": 0.031, "impurity_bands_in_the_gap": [{"spin": "majority", "mean_eV": 0.16, "range_eV": [-0.2, 0.73], "filled_percent": 100, "on_the_dopant_percent": 24, "on_its_neighbours_percent": 28, "can_hold_electrons": 1}, {"spin": "majority", "mean_eV": 0.63, "range_eV": [0.32, 0.84], "filled_percent": 100, "on_the_dopant_percent": 26, "on_its_neighbours_percent": 27, "can_hold_electrons": 2}, {"spin": "minority", "mean_eV": 0.85, "range_eV": [0.72, 0.99], "filled_percent": 95, "on_the_dopant_percent": 28, "on_its_neighbours_percent": 30, "can_hold_electrons": 1}, {"spin": "minority", "mean_eV": 1.35, "range_eV": [1.03, 2.02], "filled_percent": 5, "on_the_dopant_percent": 26, "on_its_neighbours_percent": 36, "can_hold_electrons": 1}, {"spin": "minority", "mean_eV": 1.78, "range_eV": [1.46, 2.02], "filled_percent": 0, "on_the_dopant_percent": 26, "on_its_neighbours_percent": 33, "can_hold_electrons": 1}], "dopant's_own_levels": [{"shell": "p", "lies": "in the gap", "spin": "majority", "mean_eV": 0.6, "range_eV": [0.12, 0.76], "filled_percent": 100, "on_the_dopant_percent": 28}, {"shell": "p", "lies": "in the gap", "spin": "minority", "mean_eV": 0.85, "range_eV": [0.72, 0.99], "filled_percent": 96, "on_the_dopant_percent": 28}, {"shell": "p", "lies": "in the gap", "spin": "minority", "mean_eV": 1.56, "range_eV": [1.03, 2.02], "filled_percent": 2, "on_the_dopant_percent": 26}], "energies_looked_at_eV": [-1.3, 6.0]}, "agreement": "The methods agree on the number of free carriers."}, "run_times": ["PBEsol relaxation of a doped cell in VASP, 12 runs (72 atoms): 135 to 551 s each on 8 vCPUs (AMD EPYC, Intel Xeon).", "r²SCAN relaxation of a doped cell in VASP, 4 runs (72 atoms): 383 to 2,415 s each on 32 vCPUs (AMD EPYC).", "r²SCAN stress of the doped cell in VASP, 2 runs (72 atoms): 1,118 to 1,124 s each on 32 vCPUs (AMD EPYC).", "r²SCAN stress of the undoped cell in VASP (72 atoms): 927 s on 32 vCPUs (AMD EPYC).", "r²SCAN bands of the doped cell in VASP (72 atoms): 1,212 s on 32 vCPUs (AMD EPYC).", "r²SCAN bands of the undoped cell in VASP (72 atoms): 351 s on 32 vCPUs (Intel Xeon).", "TASK bands of the doped cell in VASP (72 atoms): 1,715 s on 32 vCPUs (Intel Xeon).", "TASK bands of the undoped cell in VASP (72 atoms): 404 s on 32 vCPUs (AMD EPYC).", "LAK bands of the doped cell in VASP (72 atoms): 929 s on 32 vCPUs (AMD EPYC).", "LAK bands of the undoped cell in VASP (72 atoms): 518 s on 32 vCPUs (AMD EPYC).", "HSE06 bands of the doped cell in VASP (72 atoms): 2,359 s on 32 vCPUs (AMD EPYC).", "HSE06 bands of the undoped cell in VASP (72 atoms): 1,266 s on 32 vCPUs (AMD EPYC)."]}